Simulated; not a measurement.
{"formula": "BaPd3Sb2", "space_group": "C2/m", "property": "electric field gradients and quadrupole couplings", "method": {"name": "r²SCAN", "program": "our DFT code", "known_error": "In our tests on 74 crystals, 83 quadrupole couplings of various elements lay typically 10% from the measured ones, and within 25% four times in five, though small ones can be far off."}, "notes": ["The gradients are for atoms at rest. Vzz is the tensor's principal value of largest size. A coupling is the size of eQVzz/h, for the isotope's tabulated quadrupole moment Q (Stone, IAEA, INDC(NDS)-0833, 2021). A site's number counts its element's sites in the structure's order.", "Spin–orbit coupling is left out, which can move the gradients at and beside Sb. In our tests it moved some heavy elements' by next to nothing, and Bi's in Bi₂Se₃ by over half."], "caution": "Some of these results are doubtful; see the notes after them.", "structure": {"cell": {"a": 17.491, "b": 4.507, "c": 7.911, "beta": 114.83}, "sites": [["Ba", "4i", 0.1517, 0, 0.0746], ["Pd", "4i", 0.0299, 0, 0.3696], ["Pd", "4i", 0.3092, 0, 0.5437], ["Pd", "4i", 0.4106, 0, 0.3488], ["Sb", "4i", 0.182, 0, 0.6514], ["Sb", "4i", 0.4742, 0, 0.7925]], "relaxed_in": "r²SCAN", "starting_structure": "a calculated one from the Alexandria database"}, "values": {"sites": {"Ba": {"Vzz_1e21_V_per_m2": -5.37, "asymmetry": 0.08, "isotope": "137Ba", "quadrupole_coupling_size_MHz": 30.7, "highest_NQR_line_MHz": 15.3}, "Pd1": {"Vzz_1e21_V_per_m2": -1.96, "asymmetry": 0.81, "isotope": "105Pd", "quadrupole_coupling_size_MHz": 31.2, "highest_NQR_line_MHz": 8.52}, "Pd2": {"Vzz_1e21_V_per_m2": -3.76, "asymmetry": 0.86, "isotope": "105Pd", "quadrupole_coupling_size_MHz": 60.0, "highest_NQR_line_MHz": 16.2}, "Pd3": {"Vzz_1e21_V_per_m2": -3.7, "asymmetry": 0.04, "isotope": "105Pd", "quadrupole_coupling_size_MHz": 59.0, "highest_NQR_line_MHz": 17.7}, "Sb1": {"Vzz_1e21_V_per_m2": -5.39, "asymmetry": 0.6, "Vzz_axis": "at 21° to its shortest bond (to Pd)", "isotope": "121Sb", "quadrupole_coupling_size_MHz": 70.8, "highest_NQR_line_MHz": 20.0}, "Sb2": {"Vzz_1e21_V_per_m2": 26.7, "asymmetry": 0.28, "Vzz_axis": "at 64° to its shortest bond (to Pd)", "isotope": "121Sb", "quadrupole_coupling_size_MHz": 350, "highest_NQR_line_MHz": 104}}}, "ground_state": {"method": "r²SCAN", "program": "our DFT code", "energy_above_hull_meV_per_atom": 48, "magnetic_order": "none"}, "notes_on_the_results": {"notes": ["At Sb1, a coarser mesh of k-points changes the gradient by 5%.", "By Löwdin's projections, Sb1's p orbital along the axis of Vzz holds 1.20 electrons, and the two across it 1.15 each on average; Sb2's p orbital along the axis of Vzz holds 0.99 electrons, and the two across it 1.24 each on average. These counts move charge from anions to cations, so they compare only between sites with like neighbours, and to about 0.03 electron. In our tests such counts followed large changes of a gradient, but not always those of about 10%.", "The gradient at Pd1, Pd2 and Pd3 is what is left of large parts that cancel. In our repeats of gradients over 0.3 × 10²¹ V/m² that passed our other checks, our DFT code's and VASP's sizes differed by over a quarter at 3 of 36 sites of Pd and 12 of 55 of Pt.", "At Ba, Pd1, Pd2 and Pd3, a coarser mesh of k-points may change the gradient by up to a quarter, or by 0.04 × 10²¹ V/m² where it is small.", "Where the asymmetry is near 1, Vzz's sign and axis say little."]}, "run_times": {"this_property": ["Our DFT code, r²SCAN single point with electric field gradients, 2 runs (12 atoms): 17 s (384 k-points) and 28 s (648 k-points) on 16 vCPUs (AMD EPYC).", "Our DFT code, r²SCAN single point (12 atoms, 384 k-points): 21 s on 16 vCPUs (AMD EPYC).", "Together these used 18 vCPU-minutes."]}}